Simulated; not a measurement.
{"formula": "Hf6MnZn5", "space_group": "Immm", "property": "plasma frequency and Fermi velocity", "method": {"name": "r²SCAN", "program": "The DFT code and BoltzTraP2 26.3.1", "known_error": "In our tests on 28 metals, its plasma frequencies missed the measured ones by 13% in the median and were mostly too high, most of all in the magnets Fe and FeSn, at 1.7 and 2.6 times the measured."}, "notes": ["BoltzTraP2 interpolated the bands from 159 irreducible k-points. The sums over the Fermi surface are at 300 K, without spin–orbit coupling. The plasma frequency is Drude's, unscreened. All electrons are taken to have one mean free path λ, which isn't calculated. Correlations that make electrons heavier are left out."], "values": {"plasma_frequency_eV": 2.37, "rms_fermi_velocity_1e5_m_per_s": 3.11, "resistivity_times_mean_free_path_1e-16_ohm_m2": 27.9, "lowest_plasma_frequency_eV": 2.08, "highest_plasma_frequency_eV": 2.65, "resistivity_times_mean_free_path_along_best_axis_1e-16_ohm_m2": 23.1, "resistivity_times_mean_free_path_along_worst_axis_1e-16_ohm_m2": 34.0}, "structure": {"cell": {"a": 4.615, "b": 6.534, "c": 13.777}, "sites": [["Hf", "4g", 0, 0.2407, 0], ["Hf", "8l", 0, 0.256, 0.3378], ["Mn", "2b", 0, 0.5, 0.5], ["Zn", "2c", 0.5, 0.5, 0], ["Zn", "4i", 0, 0, 0.1713], ["Zn", "4j", 0.5, 0, 0.3334]], "relaxed_in": "r²SCAN", "starting_structure": "a calculated one from the Alexandria database"}, "ground_state": {"method": "r²SCAN", "program": "dft", "energy_above_hull_meV_per_atom": 22, "magnetic_order": "none"}, "notes_on_the_results": {"notes": ["The plasma frequency is 2.65 eV along a, 2.35 along b and 2.08 along c, with a root mean square of 2.37. On their own k-mesh, these sums have 0.39 states per eV and atom at the Fermi level.", "The resistivity times λ is 23.1 × 10⁻¹⁶ Ω m² along a, 28.7 along b and 34.0 along c, with a harmonic mean of 27.9."]}, "run_times": {"this_property": ["r²SCAN single point with band energies, 3 runs (12 atoms, 240 k-points): from 12 s (bands at 66 k-points) to 30 s (bands at 320 k-points) on 16 vCPUs (AMD EPYC), summing to 60 s.", "BoltzTraP2, band interpolation and Boltzmann transport, 2 runs (12 atoms): 3 s (5 bands, 66 irreducible k-points) and 4 s (6 bands, 159 irreducible k-points) on 4 vCPUs (AMD EPYC).", "Together these used 16 vCPU-minutes."]}}